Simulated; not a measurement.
{"formula": "C16H20N4O4", "space_group": "P-1", "property": "band gap under pressure", "method": {"name": "r²SCAN+rVV10, from cells of slightly less and more volume with the shape and atoms relaxed, at 0 K", "program": "dft", "known_error": "In our tests of r²SCAN on nine mostly stiff crystals without moments, the gap's dE/d ln V was on average 1.0 eV from the measured one and its dE/dP 7 meV per GPa, though a soft crystal's error per GPa can be many times that."}, "notes": ["Its molecules, chains or layers are only weakly bound to one another, so the modulus, and any slope per GPa, is rough.", "The remaining notes are on the crystal's structure and ground state.", "In a crystal of molecules, the gap in r²SCAN+rVV10 was typically 35 to 45% narrower than by G₀W₀ in our tests."], "caution": "Some of these results are doubtful; see the notes after them.", "values": {"gap_slope_with_pressure_meV_per_GPa": -98.0, "gap_slope_with_log_volume_eV": 1.0, "least_direct_gap_slope_with_log_volume_eV": 0.77, "hydrostatic_bulk_modulus_GPa": 10.2}, "structure": {"cell": {"a": 6.682, "b": 6.912, "c": 9.575, "alpha": 108.84, "beta": 102.41, "gamma": 98.79}, "sites": [["C", "2i", 0.0248, 0.1528, 0.2211], ["C", "2i", 0.0534, 0.722, 0.3847], ["C", "2i", 0.0944, 0.7854, 0.5427], ["C", "2i", 0.0738, 0.2238, 0.3933], ["C", "2i", 0.2772, 0.2946, 0.4924], ["C", "2i", 0.3136, 0.0432, 0.1274], ["C", "2i", 0.304, 0.3549, 0.6497], ["C", "2i", 0.4529, 0.0747, 0.0314], ["H", "2i", 0.0505, 1.0161, 0.8265], ["H", "2i", 0.0899, 0.766, 0.8189], ["H", "2i", 0.1805, 0.7306, 0.3312], ["H", "2i", 0.2025, 0.4314, 0.9136], ["H", "2i", 0.2561, 0.8436, 0.6158], ["H", "2i", 0.2124, 0.3038, 0.1128], ["H", "2i", 0.2609, 0.6254, 0.0713], ["H", "2i", 0.4132, 0.3027, 0.4481], ["H", "2i", 0.4603, 0.41, 0.731], ["H", "2i", 0.4695, 0.2198, 0.0086], ["O", "2i", 0.2519, 0.4747, 0.0269], ["O", "2i", 0.2972, 0.8927, 0.1713], ["N", "2i", 0.1425, 0.3482, 0.7111], ["N", "2i", 0.2, 0.1878, 0.1596]], "relaxed_in": "r²SCAN+rVV10", "starting_structure": "a measured one from the Crystallography Open Database"}, "ground_state": {"method": "r²SCAN+rVV10", "program": "dft", "energy_above_hull_meV_per_atom": 172, "band_gap_eV": 3.33, "magnetic_order": "none"}, "notes_on_the_results": {"notes": ["With 2% less and more volume (steps of 0.02 in ln V), and the shape and atoms relaxed, the pressure changes by +0.22 and −0.19 GPa, which is a bulk modulus of 10.2 GPa. Each 1% of volume changes a by 0.48%, b by 0.40% and c by −0.18%, and the angles too.", "The r²SCAN+rVV10 gap changes by −20 meV when squeezed and by +20 meV when stretched, so dE/d ln V is 1.00 eV and dE/dP is −98.0 meV per GPa.", "The least direct gap changes by −15 meV when squeezed and by +15 meV when stretched, so its dE/d ln V is 0.77 eV and its dE/dP is −75.1 meV per GPa.", "A slope of under 1 eV in the volume is within the method's error, so even its sign is unsure.", "The remaining notes are on the crystal's structure and ground state.", "Its volume ends 6% smaller than in the measured structure from which it began. The calculation leaves out thermal and zero-point expansion."]}, "run_times": {"this_property": ["r²SCAN+rVV10 relaxation in a fixed cell, 11 runs (44 atoms, 120 k-points): from 20 s (1 step) to 2.1 min (12 steps) on 16 vCPUs, summing to 12 min.", "r²SCAN+rVV10 single point with band energies, 3 runs (44 atoms, bands at 80 k-points): from 7 s (36 k-points) to 12 s (30 k-points) on 16 vCPUs, summing to 29 s.", "Together these used 3.3 vCPU-hours."]}}